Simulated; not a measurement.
{"formula": "P4O10", "space_group": "I-43m", "property": "relaxed structure and ground state", "method": {"name": "revPBE", "program": "dft", "in_general": "The crystal is relaxed with density functional theory in a plane-wave PAW code, using revPBE, a GGA functional, with spin. DFT starts from a learned potential's guess (PET-MAD or PET-OMat) where that lies near the starting structure, and from the starting structure too where the guess goes far. A few collinear magnetic orders are tried wherever a moment survives, and the relaxation keeps the starting symmetry unless such an order lowers it. All this is at 0 K, for perfectly ordered crystals, without zero-point energy, spin–orbit coupling, a Hubbard U or long-range dispersion forces."}, "notes": ["Its formula, as written here, counts as 2 formula units."], "caution": "Some of these results are doubtful; see the notes after them.", "structure": {"cell": {"a": 8.583}, "sites": [["P", "8c", 0.1174, 0.1174, 0.1174], ["O", "8c", 0.2153, 0.2153, 0.2153], ["O", "12e", 0.2095, 0, 0]], "relaxed_in": "revPBE", "starting_structure": "a measured one from the Crystallography Open Database", "before_relaxation": {"space_group": "R3c", "cell": {"a": 10.229, "c": 13.526}, "sites": [["P", "6a", 0, 0, 0], ["P", "18b", 0.0152, 0.1641, 0.1688], ["O", "6a", 0, 0, 0.3883], ["O", "18b", 0.0169, 0.1468, 0.0515], ["O", "18b", 0.0275, 0.2974, 0.207], ["O", "18b", 0.1417, 0.0169, 0.7004]]}}, "values": {"volume_Å3_per_atom": 22.59, "density_g_per_cm3": 1.49, "formation_energy_eV_per_atom": -1.815, "band_gap_eV": 5.63, "least_direct_gap_eV": 5.7, "magnetic_order": "none"}, "measured": ["The calculation began from the structure of COD 2310555 (Cruickshank, Acta Crystallographica 17, 677, 1964)."], "notes_on_the_results": {"notes": ["Relaxed P₄O₁₀ (its formula unit is taken as P₂O₅): space group I-43m, 14 atoms in the primitive cell, 22.59 Å³ per atom, 1.49 g/cm³", "The crystal began in space group R3c with 28 atoms in the primitive cell, and ended within 0.03 Å of this higher symmetry.", "Neighbours: P has 4 O (1 at 1.45 and 3 at 1.63 Å). O1 has 1 P at 1.45 Å. O2 has 2 P at 1.63 Å (122° apart).", "The strongest bonds, judged by their lengths, form separate P₄O₁₀ groups, and the shortest contact between those is O–O at 3.52 Å.", "DFT ends in this structure both from the starting structure and from a learned potential's guess.", "Formation energy: −1.815 eV per atom, from black P (space group Cmce; measured enthalpies usually start from red P or else from white P, which lies higher) and O₂ molecules.", "Magnetism: no moments survive from a start with parallel spins.", "Band gap (revPBE): 5.63 eV, indirect, from H to Γ. The least direct gap is 5.70 eV, at Γ."], "on_the_method": {"caveats": ["Its layers, chains or molecules are all but unbound in this functional, so its volume probably depends on where the relaxation stopped."]}}, "run_times": {"this_calculation": ["revPBE single point, 3 runs (3×3×3 k-mesh, spin-polarised): from 5 s (14 atoms) to 35 s (28 atoms) on 4 vCPUs, summing to 71 s.", "revPBE relaxation, 4 runs: from 11 s (14 atoms, 3×3×3 k-mesh, 2 steps) to 44 s (28 atoms, 3×3×3 k-mesh, 15 steps) on 4 vCPUs, summing to 98 s.", "revPBE relaxation, 4 runs (28 atoms): from 6 s (3×3×3 k-mesh, 3 steps) to 12 s (3×3×3 k-mesh, 9 steps) on 16 vCPUs (AMD EPYC), summing to 39 s.", "revPBE single point with band energies, 2 runs (14 atoms, 3×3×3 k-mesh): 14 s (bands at 20 k-points) and 15 s (bands at 4 k-points) on 4 vCPUs (Intel Xeon).", "Together these used 24 vCPU-minutes."]}}